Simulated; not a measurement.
{"formula": "CeGd2TaO7", "space_group": "Cmcm", "property": "electric field gradients and quadrupole couplings", "method": {"name": "r²SCAN+U (U = 1 eV on Ce)", "program": "dft", "known_error": "In our tests on 74 crystals, none a known magnet or with a U, 83 quadrupole couplings lay typically 10% from the measured ones, but small ones can be far off, and in four salts with nearly degenerate d orbitals Fe's Mössbauer splittings were mostly 1.6 to 3 times too large."}, "notes": ["The gradients are for atoms at rest. Vzz is the tensor's principal value of largest size. A coupling is the size of eQVzz/h, for the isotope's tabulated quadrupole moment Q (Stone, IAEA, INDC(NDS)-0833, 2021). A site's number counts its element's sites in the structure's order.", "Spin–orbit coupling is left out, which can move the gradients at and beside Ce, Gd and Ta. In our tests it moved some heavy elements' by next to nothing, and Bi's in Bi₂Se₃ by over half.", "The gradient at Gd is less sure than the known error says: in our tests on three metals, Gd's was 0.4 to 1.6 times the measured one.", "The gradients are those of the magnetic state, whose order, uneven filling of the orbitals or slight distortion can give a site a gradient or an asymmetry that the structure's symmetry forbids. Where it makes a site's atoms differ, the largest is given. An NQR line leaves out the hyperfine field of that order, which would split it.", "The remaining notes are on the crystal's structure and ground state.", "In our tests on UO₂, CeO₂ and CeF₃, the gap in r²SCAN+U was about 1 to 3 eV too narrow (against the measured gaps in Chen and Kaltsoyannis, J. Phys. Chem. C 126, 11426, 2022; Lukens et al., Chemical Science, 2023; and Itoh et al., Journal of Luminescence, 2009).", "With spin–orbit coupling a gap in r²SCAN+U is usually too narrow, so it needn't be nearer the real one than the gap without.", "r²SCAN+U can choose the wrong magnetic order, or give one to a crystal that really has none."], "caution": "Some of these results are doubtful; see the notes after them.", "structure": {"cell": {"a": 7.586, "b": 10.665, "c": 7.619}, "sites": [["Ce", "4a", 0, 0, 0], ["Gd", "8g", 0.233, 0.2669, 0.25], ["Ta", "4b", 0, 0.5, 0], ["O", "4c", 0, 0.1407, 0.25], ["O", "4c", 0, 0.4397, 0.25], ["O", "4c", 0, 0.8662, 0.25], ["O", "16h", 0.1912, 0.3754, 0.5315]], "relaxed_in": "r²SCAN+U (U = 1 eV on Ce)", "starting_structure": "a guess, made by putting other elements into another crystal's structure, and relaxing or resizing it with learned potentials"}, "values": {"sites": {"Ce": {"Vzz_1e21_V_per_m2": null}, "Gd": {"Vzz_1e21_V_per_m2": -17.6, "asymmetry": 0.9, "isotope": "155Gd", "quadrupole_coupling_size_MHz": 540, "highest_NQR_line_MHz": 304}, "Ta": {"Vzz_1e21_V_per_m2": 28.5, "asymmetry": 0.35, "isotope": "181Ta", "quadrupole_coupling_size_MHz": 2181, "highest_NQR_line_MHz": 461}, "O1": {"Vzz_1e21_V_per_m2": -1.98, "asymmetry": 0.44, "Vzz_axis": "along a", "isotope": "17O", "quadrupole_coupling_size_MHz": 1.23, "highest_NQR_line_MHz": 0.355}, "O2": {"Vzz_1e21_V_per_m2": -1.52, "asymmetry": 0.02, "Vzz_axis": "along a", "isotope": "17O", "quadrupole_coupling_size_MHz": 0.941, "highest_NQR_line_MHz": 0.282}, "O3": {"Vzz_1e21_V_per_m2": 0.128, "asymmetry": 0.78, "Vzz_axis": "along b", "isotope": "17O", "quadrupole_coupling_size_MHz": 0.079, "highest_NQR_line_MHz": 0.022}, "O4": {"Vzz_1e21_V_per_m2": 1.5, "asymmetry": 0.61, "Vzz_axis": "at 68° to its shortest bond (to Ta)", "isotope": "17O", "quadrupole_coupling_size_MHz": 0.931, "highest_NQR_line_MHz": 0.263}}}, "ground_state": {"method": "r²SCAN+U", "program": "dft", "energy_above_hull_meV_per_atom": 0, "magnetic_order": "antiferromagnetic", "kind_of_order_is_decided_in_this_method": false}, "notes_on_the_results": {"notes": ["In 10²¹ V/m², Vzz comes out as +19.2 (asymmetry 0.70) at Ce. That isn't given as a value, since the f shell may be partly filled, and this calculation can't be relied on for which of its orbitals are filled.", "By Löwdin's projections, O1's p orbital along the axis of Vzz holds 1.67 electrons, and the two across it 1.64 each on average; O2's p orbital along the axis of Vzz holds 1.69 electrons, and the two across it 1.65 each on average; O4's p orbital along the axis of Vzz holds 1.65 electrons, and the two across it 1.67 each on average. These counts move charge from anions to cations, so they compare only between sites with like neighbours, and to about 0.03 electron. In our tests an imbalance of under 0.2 electron followed the gradient poorly.", "Where the asymmetry is near 1, Vzz's sign and axis say little.", "The remaining notes are on the crystal's structure and ground state.", "The magnetic order is undecided, since the lowest states are too close to rank with confidence.", "The electrons with a U may settle in several states, and this is the lowest that a search found in this cell."]}, "run_times": {"this_property": ["r²SCAN+U single point with electric field gradients (22 atoms, 128 k-points, spin-polarised): 3.6 min on 16 vCPUs (Intel Xeon).", "r²SCAN+U single point (22 atoms, 128 k-points, spin-polarised): 3.3 min on 16 vCPUs (Intel Xeon).", "Together these used 1.8 vCPU-hours."]}}